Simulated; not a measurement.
{"material": "amorphous SiO₂/largely crystalline HfO₂ with an oxide layer of 75% Ag and 25% Ti", "family": "dipole layers between amorphous silica and largely crystalline hafnia", "design": {"dopant": "Ag", "codopant": "Ti", "share": 25}, "added_cations_1e14_per_cm2": {"Ag": 5.44, "Ti": 1.81}, "method": "Learned potentials made this structure. NEP89 quenched the two films, and PET-MAD relaxed them, and then, with every mass set to 25 u, melted the middle of the stack at 5000 K, held it at 3200 K for 4.5 ps, cooled it to 1400 K in 9 ps and then to 100 K, and relaxed it. r²SCAN at 500 eV (PAW, Γ point, dipole correction) then relaxed it for up to 12 steps, towards 0.12 eV/Å. Atoms tagged 0 stayed where the potentials put them, and those tagged 2 moved as one body. The undoped stacks' and crystalline oxides' values were calculated beforehand in the DFT code, with the same PAW files. A threshold shift is the vacuum step of a blank, which is the same stack with a layer of HfO₂, less this stack's.", "check_against_measurements": "This method missed its check: for six elements, differences between mean shifts were 0.32 V off, where 0.25 was allowed and predicting no change gives 0.44. That supports a large change's direction, and not its size. The other quantities are unchecked. No measured shift was compared for Ag. Measured with Ti alone, in other stacks: about +0.25 V for 1 nm of its oxide (Maeng et al., Applied Physics Letters 96, 082905, 2010).", "limits": "There is no silicon channel, gate metal or fixed charge, and the layer was put at the interface by hand. The potentials have no explicit long-range electrostatics. PET-MAD's energies favour large dipoles more than r²SCAN's do, so it probably exaggerates differences between layers. The slab's free faces can set its gap. The melt's height is fixed by an assumed volume for each oxide, which the added thickness mostly repeats.", "note": "This is one small glass. Its step scatters from glass to glass by 0.6 to 1.2 V, depending on the layer, so only the mean of many is a prediction. A state's shares are as the DFT code divides it among the atoms, and another division would give other shares.", "zero_of_the_shifts": "The blank only adds HfO₂ to HfO₂, which should shift nothing, yet its vacuum step lies 0.26 ± 0.05 V from that of the stack with no layer, for an unknown cause. So the zero of these shifts is unsure by about that much, and those from the blank were mostly more negative than the measured ones.", "threshold_shift_of_all_cells_V": {"mean": -0.882, "standard_error": 0.079, "cells": 122, "mean_from_the_stack_with_no_layer": -0.603}, "r2SCAN": {"vacuum_step_hafnia_less_silica_eV": -0.497, "slab_gap_eV": 2.31, "highest_filled_state_shares": {"O": 0.41, "Si": 0.0, "Hf": 0.03, "Ag": 0.54, "Ti": 0.01}, "lowest_empty_state_shares": {"O": 0.35, "Si": 0.01, "Hf": 0.04, "Ag": 0.53, "Ti": 0.06}, "threshold_shift_V": -0.605, "largest_force_left_eV_per_angstrom": 0.119, "dopants": {"Ag": {"effective_coordination_number": 2.53, "oxygen_bond_angstrom": 2.238, "share_of_its_oxygens_on_Si": 0.5, "share_of_its_oxygens_on_Hf": 0.58}, "Ti": {"effective_coordination_number": 4.53, "oxygen_bond_angstrom": 1.874, "share_of_its_oxygens_on_Si": 0.3, "share_of_its_oxygens_on_Hf": 0.7}}, "Si_O_Si_bridges": 43, "oxygens_on_one_Si": 10, "O_O_bonds": 0}, "structure_from_the_learned_potentials": {"cell_angstrom": [10.5, 10.5, 28.0], "elements": "O Si O Si O O Si Si O Si O Si O O O O Si O O O O Si Si O O O Si O O O O O Si O O O O Si O O O O Si O O Si Si Si O O O Si O O Si O O O O O O Si Si O O O O O Si Si Si Si O O O O O Hf O Hf O Hf O O O O Hf O O O Hf O O O Hf Hf O O O O O Hf O O O Hf O O O O O Hf Hf Hf Hf Hf Hf O O Hf O O O O Hf Hf O Hf O O Hf O Hf O O O O Hf Hf Hf O O O O O Ag O Ag Ti O O Ti O O O Ag Ag Ag Ag", "tags": "110001111000001110101000011001101010100010010100000011001001111111111100121211121111221212211211111221221222122112122122212212122222111122121211111111111111111", "positions_angstrom": [[2.927, 1.405, 11.889], [6.587, 2.672, 10.898], [5.775, 4.204, 5.273], [0.482, 7.724, 5.916], [7.397, 4.171, 7.283], [2.878, 3.227, 9.619], [7.712, 10.415, 11.105], [0.125, 0.521, 13.516], [6.638, 3.981, 11.882], [7.151, 4.893, 5.836], [1.87, 5.605, 8.152], [2.647, 4.184, 8.162], [4.549, 8.046, 6.174], [10.038, 4.964, 7.148], [7.084, 2.814, 9.373], [5.515, 6.175, 10.816], [5.532, 7.264, 9.616], [0.224, 9.252, 5.372], [7.071, 7.882, 9.639], [6.677, 8.81, 7.287], [7.502, 1.474, 11.57], [1.114, 0.074, 5.825], [10.056, 5.0, 5.517], [2.691, 8.866, 8.077], [0.391, 0.531, 7.193], [9.88, 7.119, 12.022], [3.018, 0.752, 13.438], [0.072, 7.45, 7.492], [1.223, 1.496, 5.043], [10.377, 5.952, 9.69], [0.294, 1.007, 11.941], [8.544, 4.627, 5.012], [3.018, 9.458, 9.53], [0.797, 4.043, 5.036], [5.049, 2.245, 10.804], [3.434, 2.932, 5.328], [7.061, 10.337, 9.61], [5.918, 7.465, 6.805], [4.088, 4.281, 7.427], [10.306, 6.548, 5.034], [5.519, 5.277, 14.521], [8.363, 1.619, 7.378], [0.286, 5.98, 8.172], [1.56, 1.029, 14.124], [2.669, 10.062, 5.878], [6.807, 5.628, 11.697], [9.507, 0.617, 8.0], [7.537, 9.067, 8.633], [5.611, 6.534, 8.098], [2.092, 7.518, 5.864], [8.942, 9.605, 8.105], [4.738, 3.371, 6.23], [9.243, 9.746, 10.984], [10.119, 1.035, 9.459], [7.131, 2.637, 7.768], [1.788, 3.089, 7.29], [10.178, 4.492, 11.911], [5.706, 2.26, 7.001], [6.842, 6.506, 5.868], [4.81, 3.15, 16.035], [7.227, 9.412, 12.279], [0.156, 0.043, 10.638], [5.083, 1.622, 15.515], [4.302, 8.4, 9.931], [3.286, 9.672, 13.824], [4.466, 0.565, 16.683], [1.516, 9.633, 10.306], [3.534, 0.511, 9.524], [3.544, 1.897, 10.401], [9.664, 5.796, 11.138], [1.808, 2.898, 5.652], [3.081, 8.616, 6.512], [7.19, 10.349, 17.248], [2.009, 9.028, 22.984], [8.641, 1.921, 17.123], [5.509, 9.026, 22.98], [2.137, 10.246, 19.404], [9.68, 8.208, 16.292], [4.187, 1.591, 14.152], [3.76, 2.628, 22.546], [6.788, 5.446, 17.01], [3.49, 1.103, 18.667], [9.958, 10.232, 16.633], [3.529, 8.344, 17.286], [3.762, 4.098, 21.155], [7.261, 4.096, 21.164], [5.304, 3.983, 17.864], [2.018, 6.585, 22.928], [0.202, 8.418, 18.292], [0.258, 4.1, 21.167], [7.258, 2.624, 22.55], [3.816, 2.982, 18.644], [10.412, 9.445, 13.44], [9.008, 6.584, 22.935], [3.825, 6.8, 18.726], [0.337, 0.004, 18.425], [8.973, 5.597, 19.322], [1.175, 8.342, 15.639], [2.062, 5.884, 19.226], [2.013, 3.776, 22.976], [7.263, 1.371, 20.964], [5.555, 9.243, 17.307], [3.767, 6.626, 20.97], [0.251, 1.374, 20.969], [3.15, 6.821, 14.697], [5.512, 5.215, 21.452], [0.256, 9.346, 21.17], [7.262, 6.624, 20.973], [8.054, 7.745, 17.458], [3.758, 9.346, 21.163], [9.007, 3.775, 22.984], [6.839, 6.527, 15.226], [0.226, 6.522, 18.792], [3.76, 7.877, 22.556], [8.781, 8.292, 13.167], [0.259, 7.879, 22.563], [9.009, 5.216, 21.46], [1.636, 1.399, 17.698], [5.51, 1.332, 22.916], [7.259, 7.876, 22.56], [3.758, 1.371, 20.964], [5.725, 8.115, 15.653], [7.261, 9.343, 21.166], [5.51, 6.582, 22.929], [3.725, 5.003, 15.228], [0.257, 2.628, 22.554], [9.422, 1.294, 14.292], [5.51, 10.46, 21.447], [0.261, 6.627, 20.978], [9.007, 9.027, 22.988], [2.007, 10.463, 21.453], [5.506, 3.774, 22.976], [7.238, 6.51, 18.728], [5.436, 0.235, 19.154], [10.353, 6.06, 16.927], [5.633, 7.908, 18.795], [2.007, 1.336, 22.92], [9.007, 10.463, 21.454], [7.386, 1.186, 18.768], [2.012, 5.216, 21.454], [9.072, 0.236, 19.364], [9.005, 1.333, 22.927], [8.896, 6.894, 14.779], [5.407, 5.461, 19.314], [8.1, 5.656, 10.741], [5.36, 9.251, 13.282], [6.767, 3.011, 18.625], [1.532, 2.788, 16.148], [2.865, 8.402, 15.394], [6.612, 1.291, 15.164], [7.108, 6.598, 12.982], [8.331, 0.629, 15.809], [8.32, 9.282, 15.014], [2.097, 4.1, 14.569], [3.906, 5.52, 17.166], [9.093, 3.21, 13.259], [9.459, 3.951, 16.936], [1.531, 3.436, 12.471], [0.161, 5.323, 14.606]]}, "structure_after_r2SCAN": {"cell_angstrom": [10.5, 10.5, 28.0], "elements": "O Si O Si O O Si Si O Si O Si O O O O Si O O O O Si Si O O O Si O O O O O Si O O O O Si O O O O Si O O Si Si Si O O O Si O O Si O O O O O O Si Si O O O O O Si Si Si Si O O O O O Hf O Hf O Hf O O O O Hf O O O Hf O O O Hf Hf O O O O O Hf O O O Hf O O O O O Hf Hf Hf Hf Hf Hf O O Hf O O O O Hf Hf O Hf O O Hf O Hf O O O O Hf Hf Hf O O O O O Ag O Ag Ti O O Ti O O O Ag Ag Ag Ag", "tags": "110001111000001110101000011001101010100010010100000011001001111111111100121211121111221212211211111221221222122112122122212212122222111122121211111111111111111", "positions_angstrom": [[2.876, 1.376, 11.762], [6.584, 2.691, 10.888], [5.775, 4.204, 5.273], [0.482, 7.724, 5.916], [7.397, 4.171, 7.283], [2.896, 3.244, 9.595], [7.709, 10.458, 11.056], [0.137, 0.537, 13.431], [6.633, 4.012, 11.841], [7.151, 4.893, 5.836], [1.87, 5.605, 8.152], [2.647, 4.184, 8.162], [4.549, 8.046, 6.174], [10.038, 4.964, 7.148], [7.058, 2.825, 9.358], [5.471, 6.18, 10.778], [5.513, 7.284, 9.602], [0.224, 9.252, 5.372], [7.052, 7.904, 9.645], [6.677, 8.81, 7.287], [7.517, 1.504, 11.535], [1.114, 0.074, 5.825], [10.056, 5.0, 5.517], [2.691, 8.866, 8.077], [0.391, 0.531, 7.193], [9.896, 7.074, 11.958], [2.996, 0.762, 13.305], [0.072, 7.45, 7.492], [1.223, 1.496, 5.043], [10.379, 5.931, 9.674], [0.28, 1.062, 11.874], [8.544, 4.627, 5.012], [3.029, 9.488, 9.508], [0.797, 4.043, 5.036], [5.047, 2.242, 10.807], [3.434, 2.932, 5.328], [7.061, 10.369, 9.563], [5.918, 7.465, 6.805], [4.088, 4.281, 7.427], [10.306, 6.548, 5.034], [5.516, 5.364, 14.278], [8.363, 1.619, 7.378], [0.286, 5.98, 8.172], [1.569, 1.04, 14.044], [2.669, 10.062, 5.878], [6.79, 5.649, 11.616], [9.507, 0.617, 8.0], [7.537, 9.067, 8.633], [5.611, 6.534, 8.098], [2.092, 7.518, 5.864], [8.942, 9.605, 8.105], [4.738, 3.371, 6.23], [9.242, 9.766, 10.939], [10.112, 1.065, 9.437], [7.131, 2.637, 7.768], [1.788, 3.089, 7.29], [10.051, 4.415, 11.815], [5.706, 2.26, 7.001], [6.842, 6.506, 5.868], [4.82, 3.222, 15.768], [7.2, 9.433, 12.184], [0.162, 0.071, 10.603], [5.092, 1.683, 15.29], [4.306, 8.431, 9.913], [3.259, 9.684, 13.649], [4.475, 0.634, 16.451], [1.528, 9.676, 10.273], [3.565, 0.532, 9.435], [3.561, 1.9, 10.342], [9.616, 5.763, 11.084], [1.808, 2.898, 5.652], [3.081, 8.616, 6.512], [7.18, 10.385, 17.023], [1.996, 9.089, 22.734], [8.637, 1.966, 16.925], [5.496, 9.087, 22.73], [2.125, 10.3, 19.153], [9.667, 8.251, 16.116], [4.198, 1.606, 13.936], [3.747, 2.689, 22.296], [6.801, 5.463, 16.788], [3.477, 1.159, 18.424], [9.951, 10.276, 16.415], [3.518, 8.409, 17.06], [3.749, 4.159, 20.906], [7.248, 4.158, 20.915], [5.282, 4.027, 17.61], [2.005, 6.646, 22.679], [0.167, 8.477, 18.095], [0.246, 4.162, 20.918], [7.246, 2.685, 22.301], [3.79, 3.037, 18.374], [10.444, 9.459, 13.321], [8.996, 6.645, 22.686], [3.816, 6.846, 18.492], [0.32, 0.078, 18.2], [8.966, 5.646, 19.081], [1.164, 8.348, 15.481], [2.056, 5.931, 18.974], [2.0, 3.838, 22.726], [7.25, 1.433, 20.715], [5.541, 9.287, 17.092], [3.755, 6.687, 20.72], [0.239, 1.436, 20.72], [3.135, 6.89, 14.408], [5.499, 5.276, 21.203], [0.244, 9.407, 20.921], [7.249, 6.685, 20.724], [8.012, 7.789, 17.237], [3.745, 9.407, 20.914], [8.994, 3.836, 22.734], [6.847, 6.573, 15.043], [0.223, 6.58, 18.572], [3.748, 7.938, 22.307], [8.792, 8.334, 13.017], [0.246, 7.941, 22.314], [8.996, 5.277, 21.21], [1.623, 1.461, 17.449], [5.498, 1.393, 22.666], [7.247, 7.937, 22.31], [3.745, 1.432, 20.715], [5.717, 8.158, 15.434], [7.249, 9.405, 20.916], [5.498, 6.643, 22.68], [3.723, 5.087, 14.974], [0.245, 2.689, 22.304], [9.424, 1.314, 14.16], [5.497, 10.521, 21.197], [0.248, 6.688, 20.729], [8.994, 9.088, 22.738], [1.995, 10.524, 21.203], [5.494, 3.835, 22.727], [7.224, 6.541, 18.504], [5.419, 0.273, 18.911], [10.332, 6.116, 16.714], [5.621, 7.941, 18.555], [1.995, 1.397, 22.671], [8.995, 10.525, 21.204], [7.362, 1.23, 18.54], [2.0, 5.278, 21.204], [9.045, 0.274, 19.12], [8.993, 1.394, 22.677], [8.909, 6.926, 14.613], [5.388, 5.5, 19.065], [8.06, 5.676, 10.626], [5.334, 9.232, 13.169], [6.731, 3.047, 18.369], [1.511, 2.888, 15.923], [2.843, 8.431, 15.196], [6.619, 1.354, 14.94], [7.133, 6.67, 12.839], [8.307, 0.661, 15.626], [8.304, 9.304, 14.826], [2.121, 4.148, 14.297], [3.918, 5.595, 16.906], [9.069, 3.295, 13.338], [9.383, 4.02, 16.675], [1.496, 3.46, 12.226], [0.221, 5.416, 14.446]]}, "run_times": ["melt and quench of 2 cells with the learned potential PET-MAD, 64 runs (159 atoms): 2,038 to 5,096 s each on 4 vCPUs (AMD EPYC, Intel Xeon).", "r²SCAN relaxation, 122 runs (159 atoms): 91 to 1,051 s each on 16 vCPUs (AMD EPYC, Intel Xeon).", "HSE06 single point, 4 runs (159 atoms): 439 to 852 s each on 16 vCPUs (AMD EPYC, Intel Xeon)."]}